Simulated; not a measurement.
{"formula": "TiCu3", "space_group": "Pmmn", "property": "shifts of the vibrations at Γ with pressure", "method": {"name": "harmonic modes at Γ, from force constants by perturbation theory in r²SCAN, in cells with 2% less and more volume, with the shape and atoms relaxed", "program": "The DFT code, with our own scripts for the modes and their slopes", "known_error": "In our only test on a metal, Sb, the slope was nearly twice the measured one, while in 14 insulators without moments, half of 62 measured slopes, all under 10 cm⁻¹ per GPa, were met within 0.4."}, "notes": ["A Grüneisen parameter is −d ln ν/d ln V, and a slope is that times the frequency over the bulk modulus, both at zero pressure and 0 K.", "In our tests, two codes' Grüneisen parameters differed by up to 0.15 for lines above 170 cm⁻¹, and mostly by up to 0.4 for those from 90 to 150, and none under 90 was compared. For a line near 90 cm⁻¹ that pressure softens fast, they were −5.9 and −4.4.", "The k-points can move a metal's low modes far: in our tests a denser mesh raised one by half in one metal, and made a large imaginary one real in another."], "caution": "Some of these results are doubtful; see the notes after them.", "structure": {"origin_choice": 2, "cell": {"a": 4.274, "b": 5.375, "c": 4.389}, "sites": [["Ti", "2a", 0.25, 0.25, 0.1598], ["Cu", "2b", 0.25, 0.75, 0.1818], ["Cu", "4e", 0.25, 0.5035, 0.6667]], "relaxed_in": "r²SCAN", "starting_structure": "a calculated one from the Materials Project"}, "values": {"highest_mode_slope_cm-1_per_GPa": 3.5, "highest_mode_gruneisen_parameter": 2.0, "least_gruneisen_parameter_of_modes_from_50_cm-1": 1.4, "modes": [{"frequency_cm-1": 116, "symmetry": "Ag", "allowed_in": "Raman", "gruneisen_parameter": 1.4, "slope_cm-1_per_GPa": 1.0, "kinetic_energy_and_motion": "Cu 83%, Ti 17%"}, {"frequency_cm-1": 119, "symmetry": "B3g", "allowed_in": "Raman", "gruneisen_parameter": 2.0, "slope_cm-1_per_GPa": 1.5, "kinetic_energy_and_motion": "Cu 73%, Ti 27%"}, {"frequency_cm-1": 146, "symmetry": "Au", "allowed_in": "neither Raman nor infrared", "gruneisen_parameter": 1.9, "slope_cm-1_per_GPa": 1.7, "kinetic_energy_and_motion": "Cu 100%"}, {"frequency_cm-1": 147, "symmetry": "B3g", "allowed_in": "Raman", "gruneisen_parameter": 1.5, "slope_cm-1_per_GPa": 1.4, "kinetic_energy_and_motion": "Cu 88%"}, {"frequency_cm-1": 148, "symmetry": "B2g", "allowed_in": "Raman", "gruneisen_parameter": 1.6, "slope_cm-1_per_GPa": 1.5, "kinetic_energy_and_motion": "Cu 90%"}, {"frequency_cm-1": 153, "symmetry": "B2g", "allowed_in": "Raman", "gruneisen_parameter": 2.1, "slope_cm-1_per_GPa": 2.0, "kinetic_energy_and_motion": "Cu 68%, Ti 32%"}, {"frequency_cm-1": 161, "symmetry": "B2u", "allowed_in": "infrared", "gruneisen_parameter": 1.9, "slope_cm-1_per_GPa": 1.9, "kinetic_energy_and_motion": "Cu 99%"}, {"frequency_cm-1": 165, "symmetry": "Ag", "allowed_in": "Raman", "gruneisen_parameter": 2.4, "slope_cm-1_per_GPa": 2.5, "kinetic_energy_and_motion": "Cu 99%"}, {"frequency_cm-1": 173, "symmetry": "B1u", "allowed_in": "infrared", "gruneisen_parameter": 2.26, "slope_cm-1_per_GPa": 2.5, "kinetic_energy_and_motion": "Cu 97%"}, {"frequency_cm-1": 185, "symmetry": "B3u", "allowed_in": "infrared", "gruneisen_parameter": 2.27, "slope_cm-1_per_GPa": 2.6, "kinetic_energy_and_motion": "Cu 100%"}, {"frequency_cm-1": 188, "symmetry": "Ag", "allowed_in": "Raman", "gruneisen_parameter": 1.87, "slope_cm-1_per_GPa": 2.2, "kinetic_energy_and_motion": "Cu 74%, Ti 26%"}, {"frequency_cm-1": 193, "symmetry": "B2u", "allowed_in": "infrared", "gruneisen_parameter": 2.01, "slope_cm-1_per_GPa": 2.4, "kinetic_energy_and_motion": "Cu 98%"}, {"frequency_cm-1": 194, "symmetry": "B3g", "allowed_in": "Raman", "gruneisen_parameter": 1.89, "slope_cm-1_per_GPa": 2.3, "kinetic_energy_and_motion": "Cu 99%"}, {"frequency_cm-1": 195, "symmetry": "B1g", "allowed_in": "Raman", "gruneisen_parameter": 2.12, "slope_cm-1_per_GPa": 2.6, "kinetic_energy_and_motion": "Cu 100%"}, {"frequency_cm-1": 213, "symmetry": "B1u", "allowed_in": "infrared", "gruneisen_parameter": 2.05, "slope_cm-1_per_GPa": 2.8, "kinetic_energy_and_motion": "Cu 94%"}, {"frequency_cm-1": 238, "symmetry": "B3g", "allowed_in": "Raman", "gruneisen_parameter": 2.34, "slope_cm-1_per_GPa": 3.5, "kinetic_energy_and_motion": "Ti 60%, Cu 40%"}, {"frequency_cm-1": 248, "symmetry": "B2u", "allowed_in": "infrared", "gruneisen_parameter": 1.87, "slope_cm-1_per_GPa": 2.9, "kinetic_energy_and_motion": "Ti 78%, Cu 22%"}, {"frequency_cm-1": 261, "symmetry": "B3u", "allowed_in": "infrared", "gruneisen_parameter": 1.69, "slope_cm-1_per_GPa": 2.8, "kinetic_energy_and_motion": "Ti 80%, Cu 20%"}, {"frequency_cm-1": 268, "symmetry": "B1u", "allowed_in": "infrared", "gruneisen_parameter": 1.81, "slope_cm-1_per_GPa": 3.1, "kinetic_energy_and_motion": "Ti 71%, Cu 29%"}, {"frequency_cm-1": 271, "symmetry": "B2g", "allowed_in": "Raman", "gruneisen_parameter": 2.13, "slope_cm-1_per_GPa": 3.6, "kinetic_energy_and_motion": "Ti 58%, Cu 42%"}, {"frequency_cm-1": 276, "symmetry": "Ag", "allowed_in": "Raman", "gruneisen_parameter": 2.0, "slope_cm-1_per_GPa": 3.5, "kinetic_energy_and_motion": "Ti 55%, Cu 45%"}], "bulk_modulus_GPa": 158, "percent_change_of_axes_for_1_percent_of_volume": {"a": 0.34, "b": 0.35, "c": 0.31}}, "ground_state": {"method": "r²SCAN", "program": "dft", "energy_above_hull_meV_per_atom": 7, "magnetic_order": "none"}, "notes_on_the_results": {"notes": ["If it's really a metal, free electrons largely hide the infrared lines.", "A separate calculation of its harmonic spectrum, by frozen waves, found no imaginary mode at its own wavevectors."]}, "run_times": {"this_property": ["r²SCAN relaxation in a fixed cell, 8 runs (8 atoms, 882 k-points): from 9 s (1 step) to 21 s (3 steps) on 16 vCPUs, summing to 1.9 min.", "r²SCAN DFPT Γ-point phonons with their ground state, 3 runs (8 atoms, 882 k-points): 8.3 to 16 min each on 16 vCPUs (AMD EPYC), summing to 37 min.", "Together these used 10 vCPU-hours."]}}